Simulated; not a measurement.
{"formula": "Ni2RhPt3", "space_group": "P4/mmm", "property": "electric field gradients and quadrupole couplings", "method": {"name": "r²SCAN", "program": "our DFT code", "known_error": "These runs use our DFT code's usual PAW data, as the ground state did."}, "notes": ["The gradients are for atoms at rest. Vzz is the tensor's principal value of largest size. A coupling is the size of eQVzz/h, for the isotope's tabulated quadrupole moment Q (Stone, IAEA, INDC(NDS)-0833, 2021). A site's number counts its element's sites in the structure's order.", "Spin–orbit coupling is left out, which can move the gradients at and beside Pt. In our tests it moved some heavy elements' by next to nothing, and Bi's in Bi₂Se₃ by over half.", "The gradients are those of the magnetic state, whose order, uneven filling of the orbitals or slight distortion can give a site a gradient or an asymmetry that the structure's symmetry forbids. Where it makes a site's atoms differ, the largest is given. An NQR line leaves out the hyperfine field of that order, which would split it.", "The remaining notes are on the crystal's structure and ground state.", "The magnetic orders were compared without spin–orbit coupling, which is strong on Rh, and can change which is lowest.", "r²SCAN can give a metal moments that are too large, or that the real one lacks, and can choose the wrong order."], "caution": "Some of these results are doubtful; see the notes after them.", "values": {"sites": {"Ni": {"Vzz_1e21_V_per_m2": 3.63, "asymmetry": 0.0, "isotope": "61Ni", "quadrupole_coupling_size_MHz": 14.2, "highest_NQR_line_MHz": 7.11}, "Rh": {"Vzz_1e21_V_per_m2": -2.12, "asymmetry": 0.0}, "Pt1": {"Vzz_1e21_V_per_m2": 5.44, "asymmetry": 0.0, "Vzz_axis": "along c"}, "Pt2": {"Vzz_1e21_V_per_m2": 1.93, "asymmetry": 0.0, "Vzz_axis": "along c"}}}, "structure": {"cell": {"a": 2.714, "c": 11.114}, "sites": [["Ni", "2g", 0, 0, 0.3393], ["Rh", "1a", 0, 0, 0], ["Pt", "1d", 0.5, 0.5, 0.5], ["Pt", "2h", 0.5, 0.5, 0.1789]], "relaxed_in": "r²SCAN", "starting_structure": "a calculated one from the Alexandria database"}, "ground_state": {"method": "r²SCAN", "program": "our DFT code", "energy_above_hull_meV_per_atom": 11, "magnetic_order": "ferromagnetic"}, "notes_on_the_results": {"notes": ["By Löwdin's projections in our DFT code, Pt1's d orbitals hold 9.03 electrons, and dxy + dx²−y² − (dxz + dyz)/2 − dz² is −0.10, with z along the axis of Vzz; Pt2's d orbitals hold 8.96 electrons, and dxy + dx²−y² − (dxz + dyz)/2 − dz² is −0.07, with z along the axis of Vzz. These counts move charge from anions to cations, so they compare only between sites with like neighbours, and to about 0.03 electron. A positive imbalance makes Vzz more positive, but uneven p orbitals, which aren't counted, often outweigh it.", "The gradient at Pt1 and Pt2 is what is left of large parts that cancel.", "The gradient at Ni is less sure than the known error says. In our repeats of gradients over 0.3 × 10²¹ V/m² that passed our other checks, our DFT code's and VASP's sizes differed by over a quarter at 17 of 48 sites of Ni, against 4% of the sites of most other elements.", "At Ni and Rh, a coarser mesh of k-points may change the gradient by up to a quarter, or by 0.04 × 10²¹ V/m² where it is small.", "We haven't compared a gradient at Pt1 and Pt2 with measurement, so the known error doesn't cover it."]}, "run_times": {"this_property": ["Our DFT code, r²SCAN single point with electric field gradients (6 atoms, 4,500 k-points, spin-polarised): 3.0 min on 4 vCPUs (Intel Xeon).", "Our DFT code, r²SCAN single point with electric field gradients on a coarser k-mesh as a check (6 atoms, 2,312 k-points, spin-polarised): 88 s on 4 vCPUs (Intel Xeon).", "Our DFT code, r²SCAN single point (6 atoms, 1,350 k-points, spin-polarised): 84 s on 4 vCPUs (AMD EPYC).", "Together these used 23 vCPU-minutes."]}}